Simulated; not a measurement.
{"formula": "Sr2CuF7", "space_group": "C2/c", "property": "magnetic ground state among collinear orders", "method": {"name": "r²SCAN", "program": "dft", "known_error": "On insulators without a U in our tests, it told rightly whether a magnet has a net moment or is an antiferromagnet in 124 of 135, missed measured ordered moments by 0.4 μB on average, and gave an order to 9 of 22 that really have none. Its competing phases and elements may have used any of our builds. Put on one zero, their energies agreed within 0.13 meV per atom in nine of ten, but about one magnetic run in fifty ended in another state."}, "notes": ["In our tests on oxides and fluorides of Cu or Ag that is beyond divalent, the gap in r²SCAN was typically 45 to 65% narrower than HSE06's, which may itself be too wide."], "caution": "Some of these results are doubtful; see the notes after them.", "structure": {"cell": {"a": 12.108, "b": 8.027, "c": 6.413, "beta": 103.98}, "sites": [["Sr", "8f", 0.1633, 0.1568, 0.2419], ["Cu", "4e", 0, 0.7117, 0.25], ["F", "4e", 0, 0.9851, 0.25], ["F", "8f", 0.0259, 0.3001, 0.4893], ["F", "8f", 0.1463, 0.2928, 0.8744], ["F", "8f", 0.2399, 0.0878, 0.6085]], "relaxed_in": "r²SCAN", "starting_structure": "a calculated one from the Alexandria database"}, "values": {"magnetic_order": "none", "kind_of_order_is_decided_in_this_method": true, "net_moment_μB_per_formula_unit": 0.0}, "ground_state": {"method": "r²SCAN", "program": "dft", "energy_above_hull_meV_per_atom": 77}, "notes_on_the_results": {"notes": ["The crystal's relaxation moved far from the starting structure.", "No lower state came from starting with parallel or opposed spins."]}}